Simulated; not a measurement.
{"fragment": "H2", "formula": "H2", "covered_by": "NH*, 14 in the cell, or 12.5 a nm²", "face": "Mo(110)", "about": "Part of a network of reactions for the thermal atomic layer deposition of Mo on itself. The slab was cut from the crystal at rev-vdW-DF2's lattice (a = 3.149 Å), and is 6.7 Å thick, with its lowest 50% of atoms held. In rev-vdW-DF2's tests of this slab with Cl, CO and an adatom, a finer k-mesh than the energies' moved an energy of adsorption by up to 0.03 eV (1.5%), a wider cell (where the site was the same) by 0.02 eV (0.8%), and more held layers by 0.02 eV (0.9%), where the percentages are of those energies' mean size. ", "method": "Plane-wave PAW DFT in our DFT code. rev-vdW-DF2 made the structures and vibrations, from starts that learned potentials proposed, and r²SCAN+rVV10, optB88-vdW and RPBE are single points on those structures. optB88-vdW is close kin to rev-vdW-DF2, so their agreement shows little. RPBE has no dispersion, so it binds large fragments too weakly, to the slab and to each other. A star marks what is adsorbed. Energies are electronic, with no zero-point energy unless they say so. PET-MAD ran with D3 dispersion. The slab is Mo64, with its lowest 32 atoms held, in a cell of 1.12 nm² by 25 Å, with a dipole correction. Its k-mesh is 2×2 shifted for structures and 3×3 for energies, which are extrapolated from a Gaussian smearing of 0.2 eV. Each energy had a search for lower electronic states. rev-vdW-DF2's also tested for a magnet, and the other methods have spin only where it found one. In a bond or a structure the slab's atoms are marked (s) and the layer's (l), and z is from the slab's highest atom under the layer alone. Atoms count as bonded within 1.22 times the sum of their covalent radii plus 0.1 Å, and hollows of different stacking aren't told apart. Wavenumbers are with the slab held still, so by the reduced mass the stretch of a bond to one of its atoms is too low, by up to about half where that atom is much the lighter. The layer is held still too, so the stretch of a heavy atom's bond to one of its light atoms can be several times too low. The layer's copies are spectators, and whatever the equation names is added to them. Every structure has that same count, which stay whole on the slab but are arranged anew, and its energy is taken against the layer alone, as its own search arranged it, which needn't be the lowest way. What is added can squeeze the spectators into the rest of a small cell, which can cost more than on a wide face at this coverage. Only a metal atom that is added, bare or in a complex, may bond to spectators, and not if one of its ligands is their like. Any other bond to one counts as another species, and so as another step. Whether such a layer would form, or last at a process's temperature, isn't tested here.", "the_layer_alone_in_rev-vdW-DF2": {"copies_by_their_bonds": {"N to 3 Mo": 10, "N to 4 Mo": 4}}, "known_errors": ["Against 9 binding energies of H, O and small molecules on Ru, Rh and Ir, derived from measurements, the mean absolute error was 0.33 eV (29% of the mean size) in rev-vdW-DF2, 0.49 (43%) in r²SCAN+rVV10, 0.33 (29%) in optB88-vdW and 0.29 (25%) in RPBE. In rev-vdW-DF2, all of them were too strong. RPBE's error is mostly that of NH₃ and two alkanes, which it binds too weakly or not at all. In rev-vdW-DF2, 7 differences between them of over 0.2 eV (0.61 on average) were 25% off, and 100% had the right sign. So rev-vdW-DF2 missed our pass mark (0.2 eV and 25%, with differences under 50% off and 85% right in sign). Trends between faces are barely tested. No measured case had a halogen, a precursor or a large ligand, or was on Mo or a compound.", "That check is of clean faces. Among spectators only two values were checked, water's binding among O on Ru and CO's barrier to burning among O on Rh (with 0.44 of a layer, against the measured 0.5), and the mean absolute error was 0.18 eV (20% of the mean size) in rev-vdW-DF2, 0.33 (37%) in r²SCAN+rVV10, 0.18 (21%) in optB88-vdW and 0.27 (30%) in RPBE. These are too few for a pass.", "A lower arrangement may exist. A fragment that is no step's reactant has seldom had such a start.", "Of 161 random states and tops on covered faces, a search twice as long from another seed found one lower by over 0.1 eV for 29 (18%), by 1.12 eV at most, and only a higher one for 25. It found one for 1 of the 2 that had none.", "In 14 random cases with no spin in the narrower cells, VASP's r²SCAN+rVV10 gave the saddles' heights over their two ends within 0.008 eV of this program's on average (1.0% of their mean size), and 0.04 eV at worst."], "search": "The learned potential PET-MAD relaxed 112 starts, and then 64 changes to the lowest. The starts brought the free molecule down onto the layer or into a hole in it, or took its poses from the clean face, so a lower form may lie behind a barrier. Some were set aside, as it broke up (10 starts); it left the surface (1 start). Another learned potential relaxed the lowest again. DFT relaxed 5 of the proposed structures.", "reaction": "H2(g) → H2*", "its_energy_eV": {"covered": {"rev-vdW-DF2": -0.1, "r²SCAN+rVV10": -0.12, "optB88-vdW": -0.12, "RPBE": 0.01, "range": "0.13 eV, of values near zero (0.02 eV without RPBE)", "signs": "too near zero to tell"}, "clean": {"rev-vdW-DF2": -0.4, "r²SCAN+rVV10": -0.49, "optB88-vdW": -0.35, "RPBE": -0.21}}, "rise_from_the_clean_face_eV": {"rev-vdW-DF2": 0.3, "r²SCAN+rVV10": 0.38, "optB88-vdW": 0.23, "RPBE": 0.22, "range": "0.16 eV, 57% of their mean size (0.15 eV without RPBE)", "signs": "agree"}, "entrance": "PET-MAD pressed the molecule through the layer onto the slab and lifted it off in several ways, and DFT relaxed only the highest point of the lowest one or two, with the height of its centre held and springs that keep its bonds from stretching far, which can raise it. A point whose layer then moved by over 0.8 Å is passed over, so the easiest way in may be lower. It lay 4.5 Å from the slab, and at -0.04 eV against the free molecule in rev-vdW-DF2. So no clear barrier over the gas was seen, but the potential may hide one further in.", "in_rev-vdW-DF2": {"bonded": "it lies clear of the slab", "bonded_on_the_clean_face": "H to 1 Mo (×2)", "bonds_to_the_slab_Å": "none, and the nearest contact is 3.36 Å", "own_bonds_Å": {"H1–H2": 0.76}, "bader_charge_e": -0.03, "bader_charges_e": {"H1": -0.04, "H2": 0.01}, "work_function_eV": {"the_layer_alone": 2.8, "with_it": 2.84}, "wavenumbers_cm-1": "92 121 152 306 358 4157", "to_the_nearest_spectators_Å": ["H2–H(l) 2.71", "H2–H(l) 2.80", "H2–H(l) 2.80"], "structure_Å": "H1 0.00 0.00 3.52; H2 0.05 0.04 2.77; H(l) -2.29 -0.95 1.81; H(l) 2.71 -0.47 2.05; H(l) 1.88 2.03 2.03"}, "notes": ["H2* is bound differently on the clean face (H to 1 Mo (×2)), so the two faces' values are of unlike states."], "doubts": ["Some of these results are doubtful; see the notes after them."], "notes_on_the_results": {"doubts": ["On PET-MAD 17 of 40 starts of H2* on the clean face broke up, so it may split as it lands. Its state is only the lowest that stayed whole."]}, "run_times": ["a search for a fragment's layers with the learned potential PET-MAD (100 atoms): 1,037 s on 16 vCPUs (AMD EPYC).", "anneals by molecular dynamics, and relaxations with a learned potential, and not DFT (92 atoms): 89 s on one shared H100.", "relaxations with a learned potential, and not DFT, 2 runs (92 to 94 atoms): 1 s each on one shared H100.", "rev-vdW-DF2 relaxation of a slab in our DFT code, 10 runs (92 to 94 atoms): 44 to 263 s each on 16 vCPUs (AMD EPYC, Intel Xeon).", "rev-vdW-DF2 single point on a slab in our DFT code, with a search for lower electronic states, 6 runs (92 to 94 atoms): 22 to 883 s each on 16 vCPUs (AMD EPYC, Intel Xeon).", "a search for a fragment's poses with the learned potential PET-MAD (66 atoms): 113 s on 16 vCPUs (AMD EPYC).", "a search for a fragment's poses among spectators with the learned potential PET-MAD (94 atoms): 832 s on 16 vCPUs (AMD EPYC).", "r²SCAN+rVV10 single point on a slab in our DFT code, with a search for lower electronic states, 3 runs (92 to 94 atoms): 135 to 388 s each on 16 vCPUs (AMD EPYC, Intel Xeon).", "optB88-vdW single point on a slab in our DFT code, with a search for lower electronic states, 3 runs (92 to 94 atoms): 55 to 184 s each on 16 vCPUs (AMD EPYC, Intel Xeon).", "RPBE single point on a slab in our DFT code, with a search for lower electronic states, 3 runs (92 to 94 atoms): 43 to 183 s each on 16 vCPUs (AMD EPYC, Intel Xeon).", "rev-vdW-DF2 force constants of an adsorbate by finite differences in our DFT code (94 atoms): 598 s on 16 vCPUs (Intel Xeon).", "rev-vdW-DF2 relaxation with a molecule's height held in our DFT code, with the learned potential PET-MAD choosing the steps, 2 runs (94 atoms): 81 to 83 s each on 16 vCPUs (AMD EPYC, Intel Xeon)."]}